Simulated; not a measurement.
{"formula": "CaPtO3", "space_group": "Cmcm", "property": "relaxed structure and ground state", "method": {"name": "LAK", "program": "VASP 6.6.1", "in_general": "The crystal is relaxed with density functional theory in VASP, a plane-wave PAW code, using LAK, a meta-GGA functional, with spin. DFT starts from a learned potential's guess (PET-MAD or PET-OMat) where that lies near the starting structure, and from the starting structure too where the guess goes far. A few collinear magnetic orders are tried wherever a moment survives, and the relaxation keeps the starting symmetry unless such an order lowers it. All this is at 0 K, for perfectly ordered crystals, without zero-point energy, spin–orbit coupling, a Hubbard U or long-range dispersion forces. VASP gives the energies, forces and stresses, and our own optimiser moves the atoms and the cell, with the stress corrected for the finite cutoff."}, "values": {"volume_Å3_per_atom": 11.74, "density_g_per_cm3": 8.01, "formation_energy_eV_per_atom": -1.84, "band_gap_eV": 1.77, "least_direct_gap_eV": 1.88, "magnetic_order": "none"}, "structure": {"cell": {"a": 3.167, "b": 10.008, "c": 7.409}, "sites": [["Ca", "4c", 0, 0.2507, 0.25], ["Pt", "4a", 0, 0, 0], ["O", "4c", 0, 0.9162, 0.25], ["O", "8f", 0, 0.3716, 0.5474]], "relaxed_in": "LAK", "starting_structure": "a measured one from the Crystallography Open Database", "before_relaxation": {"space_group": "Cmcm", "cell": {"a": 3.126, "b": 9.92, "c": 7.351}, "sites": [["Ca", "4c", 0, 0.25, 0.25], ["Pt", "4a", 0, 0, 0], ["O", "4c", 0, 0.9253, 0.25], ["O", "8f", 0, 0.377, 0.5451]]}}, "measured": ["Measured at an unlisted temperature: a = 3.126 Å, b = 9.920 Å and c = 7.351 Å (Ohgushi et al., Physics and Chemistry of Minerals, 2008; COD 9010961). That crystal was made under high pressure. The relaxed volume is 3.0% larger. In the measured cell, the relaxed fractional coordinates put every atom within 0.09 Å of its measured place."], "notes_on_the_results": {"notes": ["Relaxed CaPtO₃: space group Cmcm, 10 atoms in the primitive cell, 11.74 Å³ per atom, 8.01 g/cm³", "Neighbours: Ca has 8 O (2 at 2.29, 4 at 2.50 and 2 at 2.51 Å). Pt has 6 O (2 at 2.03 and 4 at 2.07 Å) [PtO₆ octahedron, angles 80 to 100°]. O1 has 2 Pt at 2.03 Å (131° apart) and 2 Ca at 2.29 Å. O2 has 2 Pt at 2.07 Å (100° apart) and 3 Ca (2 at 2.50 and 1 at 2.51 Å). The shortest Ca–Pt distance is 3.12 Å, Ca–Ca 3.17 Å and Pt–Pt 3.17 Å.", "Formation energy: −1.840 eV per atom, from fcc Ca (space group Fm-3m), fcc Pt (space group Fm-3m, ferromagnetic in LAK, unlike the real metal) and O₂ molecules.", "Magnetism: no moments survive from a start with parallel spins.", "Band gap (LAK): 1.77 eV, indirect, from a point near k = (0, 0.44, 0) to a point near k = (0.34, 1, 0.3). The least direct gap is 1.88 eV, at a point near k = (0.36, 1, 0). Here k is in the reciprocal axes of the conventional cell."]}, "run_times": {"this_calculation": ["VASP, LAK single point, 2 runs (10 atoms): 4.3 min (40 k-points, spin-polarised, light settings) and 4.5 min (160 k-points) on 4 vCPUs (Intel Xeon).", "The learned potential PET-OMat, finite-difference Hessian to precondition DFT's relaxation (10 atoms): 7 s on 4 vCPUs (Intel Xeon).", "VASP, LAK relaxation (10 atoms, 40 k-points, 4 steps): 9.0 min on 4 vCPUs (Intel Xeon).", "VASP, LAK single point with band energies (10 atoms, 96 k-points, bands at 125 k-points): 12 min on 4 vCPUs (Intel Xeon).", "Together these used 2.0 vCPU-hours."]}}